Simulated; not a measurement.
{"formula": "Hf3NiSb7", "space_group": "Pnma", "property": "surface energy and work function", "of": {"face": "(0 0 1)", "termination": "Sb, with HfNiSb at 0.21 Å, Sb at 0.40 Å and Sb at 0.83 Å beneath it as cut"}, "method": {"name": "r²SCAN on a slab", "program": "dft", "known_error": "In our r²SCAN tests, work functions were 0.2 eV too low on average and up to 0.7 (37 faces of 16 crystals), and five elements' mean surface energies within 21% of measurement; compounds' are untested."}, "notes": ["The slab has no spin, so any moment that Ni would take up at the face is left out.", "The surface stress is rough: in our test on one face of a metal, it went from 0.8 to 1.9 N/m with the mesh and the thickness.", "The cut breaks 8.7 Hf–Sb (2.96 to 3.15 Å), 8.7 Sb–Sb (3.15 to 3.19 Å), 5.8 Ni–Sb (2.61 Å) and 2.9 Hf–Ni (3.30 Å) bonds per nm², for the two new faces together.", "The slab is bare and stoichiometric. A learned potential (PET-OMat) chose its cut and starting positions, from which r²SCAN relaxed it. A reconstruction may have been missed, and no other thickness was tried.", "The values leave out spin–orbit coupling."], "structure": {"cell": {"a": 17.421, "b": 3.942, "c": 14.437}, "sites": [["Hf", "4c", 0.1073, 0.25, 0.0894], ["Hf", "4c", 0.1294, 0.25, 0.5294], ["Hf", "4c", 0.1527, 0.25, 0.8094], ["Ni", "4c", 0.062, 0.25, 0.3114], ["Sb", "4c", 0.2103, 0.25, 0.3148], ["Sb", "4c", 0.2525, 0.25, 0.978], ["Sb", "4c", 0.2722, 0.25, 0.6456], ["Sb", "4c", 0.4081, 0.25, 0.1749], ["Sb", "4c", 0.4291, 0.25, 0.4397], ["Sb", "4c", 0.4623, 0.25, 0.9232], ["Sb", "4c", 0.4777, 0.25, 0.7029]], "relaxed_in": "r²SCAN", "starting_structure": "a calculated one from the Materials Project", "slab": {"atoms": 44, "thickness_A": 14.4, "surface_cell": {"a": 3.94, "b": 17.42, "gamma": 90.0}}}, "values": {"surface_energy_J_per_m2": 0.95, "work_function_eV": 4.59, "tensile_surface_stress_averaged_over_directions_N_per_m": 0.2, "outer_atoms_move_out_from_slab_middle_A": {"Sb": 0.11}}, "ground_state": {"method": "r²SCAN", "program": "dft", "energy_above_hull_meV_per_atom": 28, "magnetic_order": "none"}, "run_times": {"this_property": ["The learned potential PET-OMat, first guess at the structure, which DFT may not use (44 atoms): 15 s on 4 vCPUs (AMD EPYC).", "The learned potential PET-OMat, screening and relaxations of candidate slabs, 3 runs (at most 112 atoms): from 92 s (1 face) to 4.2 min (6 faces) on 16 vCPUs, summing to 7.4 min.", "r²SCAN relaxation in a fixed cell, 3 runs (44 atoms, cell with vacuum, 6 steps): from 86 s (30 k-points) to 2.5 min (20 k-points) on 16 vCPUs (Intel Xeon), summing to 6.5 min.", "r²SCAN single point, 6 runs (44 atoms): from 2.2 min (252 k-points) to 7.0 min (56 k-points, cell with vacuum) on 16 vCPUs (Intel Xeon), summing to 20 min.", "Together these used 9.1 vCPU-hours.", "These runs were for 3 cuts of its faces together."]}}